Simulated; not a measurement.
{"formula": "MnZn2H5", "space_group": "Imm2", "property": "electric field gradients and quadrupole couplings", "method": {"name": "r²SCAN", "program": "dft", "known_error": "In our tests on 74 crystals, 83 quadrupole couplings of various elements lay typically 10% from the measured ones, and within 25% four times in five, though small ones can be far off."}, "notes": ["The gradients are for atoms at rest. Vzz is the tensor's principal value of largest size. A coupling is the size of eQVzz/h, for the isotope's tabulated quadrupole moment Q (Stone, IAEA, INDC(NDS)-0833, 2021). A site's number counts its element's sites in the structure's order.", "Our tests had no ²H."], "values": {"sites": {"Mn": {"Vzz_1e21_V_per_m2": 2.67, "asymmetry": 0.55, "Vzz_axis": "along a", "isotope": "55Mn", "quadrupole_coupling_size_MHz": 21.3, "highest_NQR_line_MHz": 6.08}, "Zn": {"Vzz_1e21_V_per_m2": -9.52, "asymmetry": 0.77, "isotope": "67Zn", "quadrupole_coupling_size_MHz": 28.1, "highest_NQR_line_MHz": 7.71}, "H1": {"Vzz_1e21_V_per_m2": -0.76, "asymmetry": 0.57, "isotope": "2H", "quadrupole_coupling_size_MHz": 0.053, "highest_NQR_line_MHz": 0.047}, "H2": {"Vzz_1e21_V_per_m2": 0.84, "asymmetry": 0.01, "isotope": "2H", "quadrupole_coupling_size_MHz": 0.058, "highest_NQR_line_MHz": 0.044}, "H3": {"Vzz_1e21_V_per_m2": 1.17, "asymmetry": 0.26, "isotope": "2H", "quadrupole_coupling_size_MHz": 0.081, "highest_NQR_line_MHz": 0.066}, "H4": {"Vzz_1e21_V_per_m2": 0.65, "asymmetry": 0.49, "isotope": "2H", "quadrupole_coupling_size_MHz": 0.045, "highest_NQR_line_MHz": 0.039}}}, "structure": {"cell": {"a": 3.193, "b": 6.461, "c": 6.147}, "sites": [["Mn", "2a", 0, 0, 0], ["Zn", "4d", 0, 0.2821, 0.2857], ["H", "2a", 0, 0, 0.2684], ["H", "2a", 0, 0, 0.7358], ["H", "2b", 0, 0.5, 0.5861], ["H", "4d", 0, 0.254, 0.9865]], "relaxed_in": "r²SCAN", "starting_structure": "a calculated one from the Alexandria database"}, "ground_state": {"method": "r²SCAN", "program": "dft", "energy_above_hull_meV_per_atom": 52, "magnetic_order": "none"}, "notes_on_the_results": {"notes": ["By Löwdin's projections, Mn's d orbitals hold 6.45 electrons, and dxy + dx²−y² − (dxz + dyz)/2 − dz² is −0.01, with z along the axis of Vzz. These counts move charge from anions to cations, so they compare only between sites with like neighbours, and to about 0.03 electron. A positive imbalance makes Vzz more positive, but uneven p orbitals, which aren't counted, often outweigh it.", "The remaining notes are on the crystal's structure and ground state.", "At its size, the gap in r²SCAN is typically 20 to 40% too narrow, by our tests, and can be under half the real one."]}, "run_times": {"this_property": ["r²SCAN single point with electric field gradients (8 atoms, 576 k-points): 15 s on 4 vCPUs (Intel Xeon).", "r²SCAN single point (8 atoms, 576 k-points): 18 s on 4 vCPUs (Intel Xeon).", "Together these used 2.2 vCPU-minutes."]}}